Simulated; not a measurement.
{"fragment": "CHCHCHCHCHCHO", "formula": "C6H6O", "face": "Rh(111)", "about": "Part of a network of reactions for the thermal atomic layer deposition of Rh on itself. The slab was cut from the crystal at rev-vdW-DF2's lattice (a = 3.811 Å), and is 6.6 Å thick, with its lowest 50% of atoms held. In rev-vdW-DF2's tests of this slab with Cl, CO and an adatom, a finer k-mesh than the energies' moved an energy of adsorption by up to 0.01 eV (0.6%), a wider cell (where the site was the same) by 0.04 eV (2.1%), and more held layers by 0.06 eV (3.0%), where the percentages are of those energies' mean size. The clean slab has no moment in rev-vdW-DF2, but r²SCAN+rVV10 has a magnetic state that is 3 meV an atom lower, which isn't used.", "method": "Plane-wave PAW DFT. rev-vdW-DF2 made the structures and vibrations, from starts that learned potentials proposed, and r²SCAN+rVV10, optB88-vdW and RPBE are single points on those structures. optB88-vdW is close kin to rev-vdW-DF2, so their agreement shows little, and RPBE has no dispersion, so it binds large fragments too weakly. A star marks what is adsorbed. Each fragment is alone in its cell on a clean face, where a film that grows is crowded and rough. Energies are electronic, with no zero-point energy unless they say so. The slab is Rh64, with its lowest 32 atoms held, in a cell of 1.01 nm² by 22.5 Å, with a dipole correction. Its k-mesh is 2×2 shifted for structures and 3×3 shifted for energies, which are extrapolated from a Gaussian smearing of 0.2 eV. Each energy had a search for lower electronic states. rev-vdW-DF2's also tested for a magnet, and the other methods have spin only where it found one. Free molecules and solids were relaxed in rev-vdW-DF2 too, in cells and meshes of their own, and each method has one cutoff for them and the slab. Atoms count as bonded within 1.22 times the sum of their covalent radii plus 0.1 Å, and hollows of different stacking aren't told apart. Wavenumbers are with the slab held still, so by the reduced mass the stretch of a bond to one of its atoms is too low, by up to about half where that atom is much the lighter.", "search": "The learned potential PET-MAD relaxed 112 starts, which were made by docking it at random sites. It then tried 96 changes to the lowest. Another learned potential relaxed 144 more starts. DFT relaxed 5 of the proposed structures.", "known_errors": ["Against 9 binding energies of H, O and small molecules on Ru, Rh and Ir, derived from measurements, the mean absolute error was 0.33 eV (29% of the mean size) in rev-vdW-DF2, 0.49 (43%) in r²SCAN+rVV10, 0.33 (29%) in optB88-vdW and 0.29 (25%) in RPBE. In rev-vdW-DF2, all of them were too strong. RPBE's error is mostly that of NH₃ and two alkanes, which it binds too weakly or not at all. In rev-vdW-DF2, 7 differences between them of over 0.2 eV (0.61 on average) were 25% off, and 100% had the right sign. So rev-vdW-DF2 missed our pass mark (0.2 eV and 25%, with differences under 50% off and 85% right in sign). Trends between faces are barely tested. No measured case had a halogen, a precursor or a large ligand, or was on Mo or a compound.", "A random 75 early fragments were searched again, about three times as hard and from another seed. In rev-vdW-DF2 that found a state over 0.1 eV lower (3% of a mean formation energy) in 6 of them, by at most 0.8 eV. The larger ones among them had had about 50 to 65 starts on PET-MAD, where later ones have 112."], "first_starts_that_became_something_else_on_PET-MAD": {"cyclo[CH(O)CHCHCHCHCH]*": 3, "cyclo[CH(CHO)CHCHCHCH]*": 3, "CHCHCHCHCCHO* + H*": 1, "cyclo[CH(CHCHO)CHCHCH]*": 1, "others": 4}, "formation_energy_eV": {"reaction": "6 CH4(g) + H2O(g) → CHCHCHCHCHCHO* + 10 H2(g)", "rev-vdW-DF2": 5.13, "r²SCAN+rVV10": 5.51, "optB88-vdW": 5.21, "RPBE": 7.96, "range": "2.83 eV, 48% of their mean size (0.38 eV without RPBE)", "signs": "agree"}, "in_rev-vdW-DF2": {"bonded": "C to 3 Rh; C to 1 Rh (×5); O to 2 Rh", "bonds_to_the_slab_Å": {"C1–Rh(s)": [2.0, 2.17, 2.38], "C3–Rh(s)": [2.17], "C5–Rh(s)": [2.22], "C7–Rh(s)": [2.14], "C9–Rh(s)": [2.19], "C11–Rh(s)": [2.17], "O13–Rh(s)": [2.15, 2.31]}, "own_bonds_Å": {"C1–C3": 1.43, "C3–C5": 1.46, "C5–C7": 1.43, "C7–C9": 1.46, "C9–C11": 1.43, "C11–O13": 1.35}, "bader_charge_e": -0.69, "bader_charges_e": {"C1": -0.28, "C3": -0.06, "C5": -0.06, "C7": -0.07, "C9": -0.07, "C11": 0.52, "O13": -0.99}, "work_function_eV": {"clean": 5.43, "with_it": 4.51}, "d_band_centre_of_the_bonded_atoms_when_clean_eV": -1.77, "largest_move_of_a_slab_atom_Å": 0.15, "wavenumbers_cm-1": "114 138 172 237 279 295 325 363 373 427 464 501 530 636 705 728 802 815 838 851 860 922 967 1057 1092 1167 1183 1221 1284 1348 1365 1390 1441 2723 2987 2990 3005 3016 3054", "poses_and_their_eV_above_it_on_the_structures_mesh": [["C to 3 Rh; C to 1 Rh (×5); O to 2 Rh", 0.0], ["C to 2 Rh; C to 1 Rh (×5); O to 1 Rh", 0.08], ["C to 3 Rh; C to 1 Rh (×5); O to 1 Rh", 0.1], ["C to 2 Rh; C to 1 Rh (×5); O to 1 Rh", 0.11], ["C to 3 Rh; C to 1 Rh (×4); C to 2 Rh; O to 1 Rh", 0.22]], "structure_Å": "C1 0.00 0.00 1.55; H2 0.06 -1.01 2.05; C3 -0.91 0.92 2.17; H4 -1.65 0.52 2.88; C5 -0.77 2.37 2.19; H6 -1.68 2.88 2.55; C7 0.39 3.20 2.16; H8 0.23 4.25 2.44; C9 1.79 2.76 2.18; H10 2.03 1.79 2.62; C11 2.85 3.71 2.08; H12 3.83 3.47 2.52; O13 2.66 5.02 1.81; Rh(s) -0.14 -1.81 0.02; Rh(s) -1.53 0.56 0.12; Rh(s) 1.22 0.50 0.06; Rh(s) -0.21 2.94 0.12; Rh(s) 2.54 2.81 0.13; Rh(s) 3.87 5.25 0.04; Rh(s) 1.21 5.27 0.04"}, "run_times": ["a search for a fragment's poses with the learned potential PET-MAD (77 atoms): 639 s on 16 vCPUs (Intel Xeon).", "relaxations with a learned potential, and not DFT (77 atoms): 39 s on one shared H100.", "rev-vdW-DF2 relaxation of a slab, 6 runs (64 to 77 atoms): 27 to 218 s each on 16 vCPUs (AMD EPYC, Intel Xeon).", "rev-vdW-DF2 single point on a slab, with a search for lower electronic states, 4 runs (64 to 77 atoms): 21 to 297 s each on 16 vCPUs (AMD EPYC).", "r²SCAN+rVV10 single point on a slab, with a search for lower electronic states, 2 runs (64 to 77 atoms): 103 to 132 s each on 16 vCPUs (AMD EPYC).", "optB88-vdW single point on a slab, with a search for lower electronic states, 2 runs (64 to 77 atoms): 43 to 80 s each on 16 vCPUs (AMD EPYC, Intel Xeon).", "RPBE single point on a slab, with a search for lower electronic states, 2 runs (64 to 77 atoms): 26 to 127 s each on 16 vCPUs (AMD EPYC, Intel Xeon).", "rev-vdW-DF2 force constants of an adsorbate by finite differences in the DFT code, 3 runs (77 atoms): 346 to 889 s each on 16 vCPUs (AMD EPYC, Intel Xeon)."]}